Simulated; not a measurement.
{"formula": "RbNaLi6Si2O8", "space_group": "C2/m", "property": "Seebeck coefficient against doping and temperature", "of": {"carriers": "holes"}, "method": {"name": "Boltzmann equation at a constant relaxation time, on r²SCAN's bands with spin–orbit coupling", "program": "The DFT code and BoltzTraP2 26.3.1", "known_error": "In our only tests with gaps over 1 eV in r²SCAN, on three oxides and TiCoSb, whose gaps reach 2.2 eV, it fell short of all 14 measured coefficients, typically by a third."}, "notes": ["BoltzTraP2 interpolated the bands from 127 k-points that symmetry leaves distinct, and misses further points near the edges by about 2 meV.", "Each mass is that of one parabolic band with as many holes and the same conductivity or Seebeck coefficient.", "The values without an axis are for grains of all orientations side by side. In so low a symmetry the axes are the conductivity's principal ones, which are found anew at each doping and temperature.", "While one sign of carrier conducts, the coefficient depends on how the relaxation time changes with energy, and not on its length. The second set of values has scattering in proportion to the density of states, which in doped crystals missed measurements by more, nearly always falling short, and sometimes had the wrong sign.", "Doping only moves the Fermi level in the static crystal's bands, which is crude at 10²¹ per cm³. Phonon drag and polarons are left out, and whether the crystal can be so doped or so heated isn't calculated.", "The remaining notes are on the crystal's structure and ground state.", "The gap in r²SCAN is typically 20 to 30% too narrow, by our tests."], "caution": "Some of these results are doubtful; see the notes after them.", "structure": {"cell": {"a": 15.65, "b": 6.291, "c": 7.775, "beta": 90.53}, "sites": [["Rb", "4i", 0.2447, 0, 0.4693], ["Na", "4g", 0, 0.252, 0], ["Li", "4i", 0.0671, 0, 0.2839], ["Li", "4i", 0.3587, 0, 0.1345], ["Li", "8j", 0.0715, 0.2534, 0.6276], ["Li", "8j", 0.1866, 0.2574, 0.1385], ["Si", "4i", 0.1461, 0, 0.8599], ["Si", "4i", 0.4293, 0, 0.7081], ["O", "4i", 0.0522, 0, 0.7633], ["O", "4i", 0.1313, 0, 0.0683], ["O", "4i", 0.3839, 0, 0.8979], ["O", "4i", 0.4674, 0, 0.2576], ["O", "8j", 0.1004, 0.281, 0.3902], ["O", "8j", 0.1948, 0.219, 0.8018]], "relaxed_in": "r²SCAN", "starting_structure": "a calculated one from the Materials Project"}, "values": {"net_doping_per_cm3": [1e+18, 1e+19, 1e+20, 1e+21], "seebeck_coefficient_microvolt_per_K": {"300 K": [730, 531, 333, 135], "600 K": [780, 582, 383, 184], "900 K": [817, 619, 420, 222]}, "seebeck_coefficient_with_scattering_by_density_of_states_microvolt_per_K": {"300 K": [702, 504, 308, 119], "600 K": [759, 561, 362, 163], "900 K": [793, 594, 396, 197]}, "seebeck_coefficient_by_axis_microvolt_per_K": {"best conducting": {"300 K": [733, 534, 335, 129], "600 K": [762, 564, 365, 160], "900 K": [792, 594, 395, 194]}, "second": {"300 K": [728, 530, 333, 147], "600 K": [808, 610, 412, 218], "900 K": [843, 644, 446, 248]}, "third": {"300 K": [717, 519, 322, 143], "600 K": [807, 609, 412, 220], "900 K": [855, 656, 458, 263]}}, "conductivity_over_relaxation_time_1e18_per_ohm_m_s": {"300 K": [0.0036, 0.036, 0.35, 3.1], "600 K": [0.0024, 0.024, 0.24, 2.1], "900 K": [0.0017, 0.017, 0.17, 1.6]}, "conductivity_over_relaxation_time_by_axis_1e18_per_ohm_m_s": {"best conducting": {"300 K": [0.0069, 0.069, 0.68, 6.3], "600 K": [0.0044, 0.044, 0.43, 3.8], "900 K": [0.0028, 0.028, 0.28, 2.5]}, "second": {"300 K": [0.0026, 0.026, 0.25, 2.1], "600 K": [0.002, 0.019, 0.19, 1.8], "900 K": [0.0016, 0.016, 0.16, 1.5]}, "third": {"300 K": [0.0013, 0.013, 0.12, 1.0], "600 K": [0.00091, 0.0091, 0.09, 0.84], "900 K": [0.00076, 0.0076, 0.076, 0.73]}}, "fermi_level_below_the_valence_band_top_eV": {"300 K": [-0.17, -0.11, -0.05, 0.03], "600 K": [-0.38, -0.26, -0.14, -0.01], "900 K": [-0.62, -0.44, -0.26, -0.07]}, "conductivity_mass_in_electron_masses": {"300 K": [7.9, 7.9, 8.0, 9.0], "600 K": [12, 12, 12, 13], "900 K": [16, 16, 17, 18]}, "seebeck_mass_in_electron_masses": {"300 K": [6.2, 6.2, 6.2, 5.2], "600 K": [4.6, 4.6, 4.6, 4.2], "900 K": [4.1, 4.1, 4.1, 3.9]}, "highest_power_factor_over_relaxation_time_1e10_W_per_m_K2_s": {"300 K": 6.4, "600 K": 7.3, "900 K": 7.7}, "doping_at_that_power_factor_per_cm3": {"300 K": 6e+20, "600 K": 9e+20, "900 K": 1e+21}, "seebeck_coefficient_at_that_power_factor_microvolt_per_K": {"300 K": 184, "600 K": 194, "900 K": 222}, "gap_of_these_bands_eV": 5.62}, "ground_state": {"method": "r²SCAN", "program": "dft", "energy_above_hull_meV_per_atom": 0, "magnetic_order": "none"}, "notes_on_the_results": {"notes": ["The holes are so heavy that they may hop rather than move in bands, which the calculation assumes.", "The bands have a gap of 5.62 eV, against a gap of 5.62 eV without spin–orbit coupling.", "Within 0.3 eV of their top, the valence bands have maxima at a point near k = (0, 0.33, 0) (2 valleys), at the zone-boundary point k = (0.5, 0.5, 0) (one valley, 0.11 eV lower), at Γ (one valley, 0.15 eV lower), at a point near k = (0.98, 0.22, −0.5) (2 valleys, 0.22 eV lower) and further off at other points. Here k is in the reciprocal axes of the conventional cell. Valleys with a barrier of under 15 meV between them count as one.", "The highest power factor is sought among the dopings of 10¹⁷ to 10²¹ per cm³ that give the coefficient the carriers' own sign, and leave the Fermi level within 0.5 eV of the gap. At 900 K it is still rising at one of those limits."]}, "run_times": {"this_property": ["r²SCAN+SOC single point with band energies, 3 runs (36 atoms, 30 k-points): from 63 s (bands at 42 k-points) to 1.8 min (bands at 93 k-points) on 16 vCPUs (Intel Xeon), summing to 4.0 min.", "BoltzTraP2, band interpolation and Boltzmann transport (36 atoms, 18 bands, 127 irreducible k-points): 5 s on 4 vCPUs (Intel Xeon).", "BoltzTraP2, band interpolation and search for valleys (36 atoms, 18 bands, 127 irreducible k-points): 3 s on 4 vCPUs (AMD EPYC).", "Together these used 65 vCPU-minutes."]}}